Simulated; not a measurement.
{"formula": "CuGeO3", "space_group": "P-1", "property": "magnetic ground state among collinear orders", "method": {"name": "r²SCAN+U (U = 3 eV on Cu)", "program": "dft", "known_error": "It can choose the wrong order, or give one to a crystal that really has none, and on three antiferromagnets of divalent Cu in our tests, r²SCAN with a U made the strongest coupling 1.3 to 1.9 times the measured one. Its competing phases and elements may have used any of our builds. Put on one zero, their energies agreed within 0.13 meV per atom in nine of ten, but about one magnetic run in fifty ended in another state."}, "notes": ["The moments are spins alone, and a site's is that within a sphere whose radius is about 0.4 of its atom's shortest bond.", "A label such as Cu1 counts that element's sites, in the structure's order.", "In our tests on ten oxides and oxychlorides of divalent Cu, the gap in r²SCAN with a U missed measured ones by 0.4 eV on average, and was from 1.0 too narrow to 0.4 too wide."], "caution": "Some of these results are doubtful; see the notes after them.", "structure": {"cell": {"a": 5.114, "b": 6.318, "c": 7.264, "alpha": 86.56, "beta": 76.6, "gamma": 82.1}, "sites": [["Cu", "2i", 0.2452, 0.0915, 0.3994], ["Cu", "2i", 0.25, 0.7203, 0.7646], ["Ge", "2i", 0.2057, 0.61, 0.2875], ["Ge", "2i", 0.274, 0.1976, 0.8951], ["O", "2i", 0.0983, 0.1425, 0.1195], ["O", "2i", 0.0951, 0.4257, 0.7894], ["O", "2i", 0.1237, 0.8032, 0.462], ["O", "2i", 0.3735, 0.3743, 0.3609], ["O", "2i", 0.3775, 1.0044, 0.7218], ["O", "2i", 0.424, 0.7064, 0.0845]], "relaxed_in": "r²SCAN+U (U = 3 eV on Cu)", "starting_structure": "a calculated one from the Alexandria database"}, "values": {"magnetic_order": "antiferromagnetic", "kind_of_order_is_decided_in_this_method": false, "net_moment_μB_per_formula_unit": 0.0, "site_moments_μB": {"Cu1": [0.74, -0.74], "Cu2": [0.72, -0.72], "O1": [0.05, -0.05], "O3": [0.1, -0.1]}, "list_of_orders": [{"order": "spins opposed in all of the Cu1–Cu2 pairs at 2.94 Å, all of the Cu1–Cu1 pairs at 2.95 Å and all of the Cu1–Cu2 pairs at 3.11 Å", "energy_meV_per_magnetic_atom": -5.2}, {"order": "the ground state's order (spins opposed in all of the Cu1–Cu2 pairs at 2.94 Å, none of the Cu1–Cu1 pairs at 2.95 Å and none of the Cu1–Cu2 pairs at 3.11 Å)", "energy_meV_per_magnetic_atom": -5.2}, {"order": "spins opposed in none of the Cu1–Cu2 pairs at 2.94 Å, all of the Cu1–Cu1 pairs at 2.95 Å and none of the Cu1–Cu2 pairs at 3.11 Å", "energy_meV_per_magnetic_atom": -5.2}, {"order": "parallel spins", "energy_meV_per_magnetic_atom": 0}]}, "ground_state": {"method": "r²SCAN+U", "program": "dft", "energy_above_hull_meV_per_atom": 39}, "notes_on_the_results": {"notes": ["By their coarse meshes of k-points, the list's energies can be several meV off.", "Another structure of this formula, a measured one (COD 1539510) in space group Pmma, lies 20 meV per atom below the crystal.", "The magnetic order is undecided, since the lowest states are too close to rank with confidence. One of them has a net moment of 0.5 μB per formula unit, and the values are for another. Spins are opposed in all of the Cu1–Cu2 pairs at 2.96 Å and in none at 3.11 Å. The spins form (100) layers 2.5 Å apart, two up and two down.", "This is the lowest state found from 35 collinear starts. The list's distances and energies, per Cu, are from rougher runs with fewer k-points, on the structure relaxed from parallel spins. With the two compared states relaxed and with the full k-points, this state lies 5.8 meV per Cu below parallel spins. The list leaves out further states, from −5.1 up.", "The electrons with a U may settle in several states, and this is the lowest that a search found in this cell."]}}